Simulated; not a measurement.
{"formula": "KNa2CuO2", "space_group": "I4mm", "property": "refractive index and optical absorption", "method": {"name": "r²SCAN by independent particles, moved to HSE06's gap, without excitons, local fields, phonons or spin–orbit coupling", "program": "dft", "known_error": "In our tests on 54 crystals with direct gaps over 1.2 eV, it missed the refractive index measured below the gap by 3% on average, while Abbe numbers were about a quarter too high, and absorption near the edge was often only half the measured."}, "notes": ["The onsets share the error of HSE06's gap. In our tests on 80 compounds of Cu or Ag, HSE06 missed the measured gap by 0.35 eV on average, and was usually too narrow.", "The remaining notes are on the crystal's structure and ground state.", "A real form can lie above another if it is made at high pressure or temperature. DFT can also misrank two forms, as r²SCAN puts rutile above anatase, and hcp Co above bcc.", "r²SCAN binds monovalent Cu in oxides too weakly against divalent Cu and the metal, by about 0.1 eV for each Cu atom in our test against measurement. So it makes Cu₂O unstable against CuO and Cu, though the real one is stable.", "r²SCAN puts Cu's and Ag's filled d levels too high, so such a compound's gap is typically 0.8 to 1.5 eV too narrow, and can close."], "caution": "The crystal's structure or ground state is in some doubt; see the notes after the results.", "values": {"refractive_index_at_long_wavelengths": 1.74, "electronic_permittivity": 3.01, "refractive_index_at_589_nm": 1.78, "refractive_index_at_589_nm_by_polarisation": {"across c": 1.77, "along c": 1.82}, "birefringence_at_long_wavelengths": 0.045, "birefringence_at_589_nm": 0.047, "abbe_number": 21, "onset_of_direct_absorption_at_1_per_μm_eV": 4.0, "onset_above_band_gap_eV": 0.72, "onset_of_direct_absorption_at_10_per_μm_eV": 4.49, "direct_absorption_at_589_nm_per_μm": 0, "efficiency_of_an_ideal_solar_cell_0.5_μm_thick_by_direct_absorption_percent": 0.1}, "structure": {"cell": {"a": 4.355, "c": 10.601}, "sites": [["K", "2a", 0, 0, 0], ["Na", "4b", 0, 0.5, 0.2035], ["Cu", "2a", 0, 0, 0.4288], ["O", "2a", 0, 0, 0.2606], ["O", "2a", 0, 0, 0.5978]], "relaxed_in": "r²SCAN", "starting_structure": "a calculated one from the Materials Project"}, "ground_state": {"method": "r²SCAN", "program": "dft", "energy_above_hull_meV_per_atom": 7, "magnetic_order": "none"}, "notes_on_the_results": {"notes": ["Every transition is moved up by 1.38 eV, which makes the least direct gap 3.72 eV, as in HSE06. The band gap in HSE06 is 3.28 eV, and without phonons nothing is absorbed between the two.", "The transition across r²SCAN's least direct gap, at Γ, is forbidden or nearly so: its Kane energy 2|p|²/m is under 0.01 eV. The first transition at that point whose mean Kane energy is 1 eV or more lies 1.51 eV higher.", "Some polarisation reaches 1 per μm at 3.93 eV, and at 4.30 eV all of them do, a spread of 0.36 eV. By axis, it is first reached at 3.93 eV across c and 4.30 eV along c.", "Up to 11 eV, the mean ε₂, smoothed, has peaks of 0.99 at 4.6 eV, 5.2 at 5.6 eV, 3.9 at 7.7 eV and 2.8 at 8.8 eV.", "The remaining notes are on the crystal's structure and ground state.", "The crystal lies 7 meV per atom above another structure of this formula, one from Alexandria in space group Pnnm."]}, "run_times": {"this_property": ["HSE06 single point with band energies (6 atoms, 147 k-points, bands at 4 k-points): 16 s on 16 vCPUs (AMD EPYC).", "r²SCAN single point with independent-particle optics, 2 runs (6 atoms, 200 k-points): 8 s (1 k-point for the optics, 10 empty bands) and 61 s (22 empty bands) on 4 vCPUs (AMD EPYC).", "Together these used 8.9 vCPU-minutes."]}}